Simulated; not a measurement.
{"formula": "Zr2ON2", "space_group": "P1", "property": "band gap under pressure", "method": {"name": "r²SCAN, from cells of slightly less and more volume with the shape and atoms relaxed, at 0 K", "program": "dft", "known_error": "In our tests of r²SCAN on nine mostly stiff crystals without moments, the gap's dE/d ln V was on average 1.0 eV from the measured one and its dE/dP 7 meV per GPa, though a soft crystal's error per GPa can be many times that."}, "notes": ["The remaining notes are on the crystal's structure and ground state.", "The gap in r²SCAN is typically 20 to 30% too narrow, by our tests."], "caution": "Some of these results are doubtful; see the notes after them.", "values": {"gap_slope_with_pressure_meV_per_GPa": -3.6, "gap_slope_with_log_volume_eV": 0.77, "least_direct_gap_slope_with_log_volume_eV": 0.35, "hydrostatic_bulk_modulus_GPa": 212}, "structure": {"cell": {"a": 8.774, "b": 8.79, "c": 8.79, "alpha": 109.49, "beta": 109.56, "gamma": 109.32}, "sites": [["Zr", "1a", 0, 0, 0], ["Zr", "1a", 0.0025, 0.5022, 0.5137], ["Zr", "1a", 0.0417, 0.324, 0.8], ["Zr", "1a", 0.2159, 0.0271, 0.7511], ["Zr", "1a", 0.2484, 0.782, 0.0385], ["Zr", "1a", 0.258, 0.2833, 0.5302], ["Zr", "1a", 0.2815, 0.5247, 0.3217], ["Zr", "1a", 0.4671, 0.2354, 0.2854], ["Zr", "1a", 0.4917, 0.0663, 0.5678], ["Zr", "1a", 0.5105, 0.5718, 0.0826], ["Zr", "1a", 0.5362, 0.8156, 0.787], ["Zr", "1a", 0.7202, 0.0344, 0.2576], ["Zr", "1a", 0.7394, 0.2707, 0.0391], ["Zr", "1a", 0.7659, 0.7898, 0.5506], ["Zr", "1a", 0.7795, 0.5301, 0.8198], ["Zr", "1a", 0.9617, 0.7491, 0.2928], ["O", "1a", 0.025, 0.5202, 0.2633], ["O", "1a", 0.0266, 0.7916, 0.0854], ["O", "1a", 0.2931, 0.3166, 0.8093], ["O", "1a", 0.4776, 0.7675, 0.9932], ["O", "1a", 0.512, 0.8105, 0.5264], ["O", "1a", 0.5237, 0.5113, 0.3015], ["O", "1a", 0.7878, 0.2691, 0.8032], ["O", "1a", 0.9792, 0.2338, 0.5079], ["N", "1a", 0.0085, 0.5496, 0.7669], ["N", "1a", 0.2084, 0.2526, 0.2672], ["N", "1a", 0.2145, 0.0091, 0.4888], ["N", "1a", 0.2411, 0.5403, 0.0731], ["N", "1a", 0.2613, 0.0147, 0.0034], ["N", "1a", 0.2824, 0.5548, 0.5858], ["N", "1a", 0.4814, 0.0418, 0.8083], ["N", "1a", 0.4887, 0.0023, 0.3095], ["N", "1a", 0.523, 0.3221, 0.574], ["N", "1a", 0.7036, 0.5069, 0.0255], ["N", "1a", 0.7208, 0.2982, 0.2812], ["N", "1a", 0.7411, 0.7366, 0.7665], ["N", "1a", 0.7591, 0.8243, 0.3109], ["N", "1a", 0.7945, 0.0529, 0.0545], ["N", "1a", 0.9764, 0.0554, 0.7761], ["N", "1a", 0.9903, 0.7478, 0.5482]], "relaxed_in": "r²SCAN", "starting_structure": "a calculated one from the Materials Project"}, "ground_state": {"method": "r²SCAN", "program": "dft", "energy_above_hull_meV_per_atom": 0, "band_gap_eV": 2.11, "magnetic_order": "none"}, "notes_on_the_results": {"notes": ["With 2% less and more volume (steps of 0.02 in ln V), and the shape and atoms relaxed, the pressure changes by +4.42 and −4.04 GPa, which is a bulk modulus of 212 GPa. Each 1% of volume changes a by 0.31%, b by 0.34% and c by 0.33%, and the angles too.", "The r²SCAN gap changes by −15 meV when squeezed and by +16 meV when stretched, so dE/d ln V is 0.77 eV and dE/dP is −3.6 meV per GPa.", "The least direct gap changes by −6 meV when squeezed and by +8 meV when stretched, so its dE/d ln V is 0.35 eV and its dE/dP is −1.6 meV per GPa.", "A slope of under 1 eV in the volume is within the method's error, so even its sign is unsure."]}, "run_times": {"this_property": ["r²SCAN relaxation in a fixed cell, 9 runs (40 atoms, 96 k-points): from 2.0 min (3 steps) to 4.5 min (4 steps) on 16 vCPUs (Intel Xeon), summing to 32 min.", "r²SCAN single point with band energies, 3 runs (40 atoms, 3×3×3 k-mesh, bands at 54 k-points): 40 to 49 s each on 16 vCPUs (Intel Xeon), summing to 2.2 min.", "Together these used 9.1 vCPU-hours."]}}